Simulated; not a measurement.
{"formula": "LuSn2", "space_group": "Cmcm", "property": "surface energy and work function", "of": {"face": "(0 1 0)", "terminations": ["2 Sn, with Lu at 2.43 Å beneath it as cut", "Lu, with Sn at 0.58 Å beneath it as cut"]}, "method": {"name": "r²SCAN on a slab", "program": "dft", "known_error": "In our r²SCAN tests, work functions were 0.2 eV too low on average and up to 0.7 (37 faces of 16 crystals), and five elements' mean surface energies within 21% of measurement; compounds' are untested."}, "notes": ["The surface stress is rough: in our test on one face of a metal, it went from 0.8 to 1.9 N/m with the mesh and the thickness.", "The cut breaks 21.5 Lu–Sn (3.25 Å) bonds per nm², for the two new faces together.", "The slab's two sides differ, so its energy and stress are their means, and any pair of numbers is in the order of the terminations.", "The slab is bare and stoichiometric. A learned potential (PET-OMat) chose its cut and starting positions, from which r²SCAN relaxed it, with its middle held. A reconstruction may have been missed, and no other thickness was tried.", "The values leave out spin–orbit coupling."], "values": {"mean_surface_energy_J_per_m2": 0.92, "work_function_eV": [4.65, 3.1], "mean_tensile_surface_stress_averaged_over_directions_N_per_m": 0.1, "outer_atoms_move_out_from_slab_middle_A": [{"Sn": {"least": -0.09, "greatest": 0.06}}, {"Lu": -0.39}]}, "structure": {"cell": {"a": 4.326, "b": 16.143, "c": 4.295}, "sites": [["Lu", "4c", 0, 0.0992, 0.25], ["Sn", "4c", 0, 0.4365, 0.25], ["Sn", "4c", 0, 0.7495, 0.25]], "relaxed_in": "r²SCAN", "starting_structure": "a calculated one from the Materials Project", "slab": {"atoms": 12, "thickness_A": 16.1, "surface_cell": {"a": 4.33, "b": 4.29, "gamma": 90.0}}}, "ground_state": {"method": "r²SCAN", "program": "dft", "energy_above_hull_meV_per_atom": 0, "magnetic_order": "none"}, "run_times": {"this_property": ["The learned potential PET-OMat, first guess at the structure, which DFT may not use (6 atoms): 10 s on 4 vCPUs (Intel Xeon).", "The learned potential PET-OMat, screening and relaxations of candidate slabs, 3 runs (at most 112 atoms): from 30 s (1 face) to 2.4 min (13 faces) on 16 vCPUs (AMD EPYC), summing to 3.6 min.", "r²SCAN relaxation in a fixed cell, 4 runs (cell with vacuum): from 19 s (12 atoms, 81 k-points, 5 steps) to 3.4 min (48 atoms, 27 k-points, 9 steps) on 16 vCPUs (AMD EPYC), summing to 6.6 min.", "r²SCAN single point, 8 runs: from 16 s (6 atoms, 1,521 k-points) to 2.5 min (48 atoms, 52 k-points, cell with vacuum) on 16 vCPUs (AMD EPYC), summing to 6.3 min.", "Together these used 4.4 vCPU-hours.", "These runs were for 4 cuts of its faces together."]}}